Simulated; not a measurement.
{"formula": "Bi2MgS4", "space_group": "Fd-3m", "property": "spin–orbit splittings at the band edges", "method": {"name": "r²SCAN with spin–orbit coupling", "program": "dft", "known_error": "In our tests on 11 semiconductors with no atom heavier than tellurium, r²SCAN's split-off energies were typically 5% under the measured ones (in Carrier and Wei, arXiv:cond-mat/0403409), while its gaps are usually too narrow, and its spin splittings have had only one test against measurement (Sakano et al., arXiv:1205.3005)."}, "notes": ["The bands, and so the gap, were made self-consistent with spin–orbit coupling, with no atom moved.", "The crystal has an inversion, which with time reversal keeps every level twofold, so no band's spins are split.", "The remaining notes are on the crystal's structure and ground state.", "Without spin–orbit coupling, the gap in r²SCAN+rVV10 of a compound of Pb, Bi or Po can be far wider than the real one, as it is in PbTe and Bi₂Te₃.", "With spin–orbit coupling a gap in r²SCAN+rVV10 is usually too narrow, so it needn't be nearer the real one than the gap without."], "caution": "The crystal's structure or ground state is in some doubt; see the notes after the results.", "structure": {"origin_choice": 2, "cell": {"a": 11.312}, "sites": [["Bi", "16c", 0, 0, 0], ["Mg", "8b", 0.375, 0.375, 0.375], ["S", "32e", 0.2484, 0.2484, 0.2484]], "relaxed_in": "r²SCAN+rVV10", "starting_structure": "a calculated one, made by putting other elements into a structure from the Materials Project or the Crystallography Open Database and relaxing it with the learned potential PET-OMat"}, "values": {"r²SCAN_gap_without_the_coupling_eV": 2.01, "r²SCAN_gap_with_the_coupling_eV": 1.45, "valence_top_at": "X", "conduction_bottom_at": "Γ", "valence_spin_splitting_meV": 0, "valence_spin_splitting_coefficient_α_eV_Å": 0, "conduction_spin_splitting_meV": 0, "conduction_spin_splitting_coefficient_α_eV_Å": 0}, "ground_state": {"method": "r²SCAN+rVV10", "program": "dft", "energy_above_hull_meV_per_atom": 63, "magnetic_order": "none"}, "notes_on_the_results": {"notes": ["Without the coupling, neither edge is a threefold level that lies clear of the other bands, so no split-off energy is given.", "The remaining notes are on the crystal's structure and ground state.", "Another structure of this formula, one from OQMD in space group C2/m, lies 63 meV per atom below the crystal."]}, "run_times": {"this_property": ["r²SCAN single point, 2 runs (14 atoms): 7 s (3×3×3 k-mesh) and 10 s (5×5×5 k-mesh) on 4 vCPUs (AMD EPYC).", "r²SCAN single point with band energies, 3 runs (14 atoms, 3×3×3 k-mesh): from 7 s (bands at 7 k-points) to 12 s (bands at 21 k-points) on 4 vCPUs (AMD EPYC), summing to 27 s.", "r²SCAN+SOC single point with band energies (14 atoms, 3×3×3 k-mesh, with a search for the band edges over many further k-points): 7 s on 16 vCPUs (AMD EPYC).", "Together these used 4.8 vCPU-minutes."]}}